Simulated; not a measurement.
{"film": "phosphosilicate glass with one P to eight Si", "guest": "Li", "method": "Plane-wave PAW DFT in our DFT code, at Γ, in fixed periodic cells with one added atom of the guest. Many starts were proposed by a learned potential, and r²SCAN found every structure here, with a cutoff of 330 eV, coarse grids and a held total spin. Energies are single points at those structures, with a free spin and the program's search for lower electronic states, in r²SCAN, r²SCAN+rVV10 and PBEsol at 570 eV, and in HSE06 and DD-PBE0 at 510 eV. (The cutoffs are smooth, and the program's warnings quote their upper ends, 10% higher.) Another method may prefer another site, spin or path than r²SCAN's. DD-PBE0 is PBE0 with 1/ε∞ of exact exchange, here 0.46. A full shell with a wide gap was tested for a magnetic state only in r²SCAN. There is no spin–orbit coupling, and no thermal or zero-point term. A cell's highest filled and lowest empty Kohn–Sham levels are given where they lie at the guest, shifted for its images, which can put them outside the gap.", "cells": "The film is modelled by 5 periodic cells, with no surface, which were chosen from 12 for a low energy and a wide gap. Each was built from chosen groups, with no dangling bond, by Wooten, Winer and Weaire's bond switching on our own rough springs, at a chosen 2.2 g/cm³, so its chemistry is assumed, and a deposited film has more defects. The learned potential PET-MAD-S 1.6 then relaxed each, with or without a brief anneal, and kept whichever of 50 or more local disturbances lowered it, and r²SCAN+rVV10 relaxed it to zero stress. This record uses 3 of them.", "check_against_measurements": "We found no measured energy of solution or charge level to check these against. Ten ions' bonds in silica, two silicate glasses and As₂Se₃ were a mean of 3.7% from those in X-ray absorption, and mostly too long, which missed our mark of 3%. The measured ions have compensating charges nearby, which these lack, and six are in a glass of another composition.", "known_errors": "Cells scatter by a median 0.14 eV, and in 10 trials another seed's first search moved the stablest energy by a mean of 0.15 eV (each about 6% of a typical one), and at worst by 0.65 eV. In cells four times as large, 9 energies at charge +1 moved by a mean of 0.02 eV (about 1%), 16 at +2 by 0.10 eV (2%), and 10 at higher charges by 0.25 eV (5%), and at worst by 0.53 eV. About a tenth of charged sites have a potential that is centred away from the guest, and can be further off. VASP's r²SCAN, at the same structures, differed from 21 energies of solution by a mean of 0.04 eV (1.5%). A search twice as hard found a site over 0.1 eV lower for 16 of 81 charges, and ended that much higher for 3. Real films have rarer and deeper sites, and other defects, than a few small cells do, and their density may differ.", "film_alone": {"atoms_in_a_cell": {"Si": 32, "P": 4, "O": 74}, "density_g_per_cm3": 2.31, "r²SCAN_permittivity_at_Γ_as_a_median_of_three_cells": {"static": 4.0, "optical": 2.19}, "gap_at_Γ_eV": {"r²SCAN": 6.0, "r²SCAN+rVV10": 5.88, "PBEsol": 5.3, "HSE06": 7.1, "DD-PBE0": 10.04}}, "definitions": "An energy of solution is that of moving one atom from its own crystal (bcc Li, relaxed in each semilocal method on a dense mesh), or from the vacuum, to the lowest site found in a cell. Any electrons go to or from the middle of that method's gap. A real contact sets another Fermi level, and each eV higher adds the charge × 1 eV, so a negative energy needn't mean that the metal dissolves. A charge is the whole cell's, and needn't be the guest's oxidation state. Its images are corrected by Kumagai and Oba's scheme. Charges from 0 to +1 were tried. A learned potential relaxed over 100 starts in a cell, in its voids and its bonds, and at each charge r²SCAN relaxed the lowest few and some others. In cell 1 r²SCAN also started from low sites found there for Ca. The guest replaces no atom, so a slow reaction with the film could end lower. A charge has values only if r²SCAN leaves no loose electron, hole or spin in the film in at least half of the cells, though the film's own bonds may take up or give a pair of electrons. A level under 0 or over the gap lies in a band. Two of the film's atoms count as bonded up to 0.33 Å over their covalent radii's sum, unless both are Si, Ge, B or P and they share two or more N, O or C neighbours. A bond is listed as broken or made only if their distance also changes by over 0.5 Å, and a metal's contacts with metals, Si or Ge aren't listed.", "stablest_charge_at_mid-gap": {"r²SCAN": "+1", "r²SCAN+rVV10": "+1", "PBEsol": "+1", "HSE06": "+1", "DD-PBE0": "+1"}, "its_mean_energy_of_solution_eV": {"from_its_crystal": {"r²SCAN": -2.02, "r²SCAN+rVV10": -2.11, "PBEsol": -1.93}, "from_the_free_atom": {"r²SCAN": -3.6, "r²SCAN+rVV10": -3.73, "PBEsol": -3.61, "HSE06": -3.81, "DD-PBE0": -4.17}}, "references'_moments_μB": {"the_free_atom": 1.0}, "methods_agree_on": {"the_sign_from_its_crystal": true, "the_sign_from_the_free_atom": true}, "by_charge": {"+1": {"mean_from_its_crystal_eV": {"r²SCAN": -2.02, "r²SCAN+rVV10": -2.11, "PBEsol": -1.93}, "mean_from_the_free_atom_eV": {"r²SCAN": -3.6, "r²SCAN+rVV10": -3.73, "PBEsol": -3.61, "HSE06": -3.81, "DD-PBE0": -4.17}, "r²SCAN_lowest_sites": {"cell 1": {"from_its_crystal_eV": -2.0, "charge_correction_in_that_eV": 0.42, "film's_bonds_changed": "none", "neighbours_Å": "O 1.81, O 2.06, O 2.17", "guest's_Bader_charge_e": 0.93, "cell's_moment_μB": 0, "atoms_within_3.6_Å_of_the_guest_xyz": "O -0.18 1.49 -1.00; O 1.20 0.33 1.64; O 1.58 -1.49 -0.02; Si 2.39 -0.67 1.15; P -0.23 2.52 -2.06; O -1.73 -2.76 0.53; Si 0.89 1.31 2.90; O -2.75 -0.74 1.74; O -0.65 1.70 2.81; Si 2.29 -2.05 -1.39; O 2.39 -0.76 -2.34; O -2.83 1.77 1.33"}, "cell 2": {"from_its_crystal_eV": -1.92, "charge_correction_in_that_eV": 0.43, "film's_bonds_changed": "none", "neighbours_Å": "O 1.83, O 2.08, O 2.14", "guest's_Bader_charge_e": 0.93, "cell's_moment_μB": 0, "atoms_within_3.6_Å_of_the_guest_xyz": "O 0.48 -1.73 -0.36; O 1.71 1.03 0.61; O -0.55 1.97 0.63; Si 1.01 2.50 0.60; P 0.47 -3.10 0.20; Si 2.83 0.12 1.36; O 2.03 -0.97 2.25; Si -1.91 2.60 1.31; O -0.90 -3.37 0.90"}, "cell 3": {"from_its_crystal_eV": -2.14, "charge_correction_in_that_eV": 0.42, "film's_bonds_changed": "none", "neighbours_Å": "O 1.83, O 2.01, O 2.27", "guest's_Bader_charge_e": 0.93, "cell's_moment_μB": 0, "atoms_within_3.6_Å_of_the_guest_xyz": "O -0.66 -0.72 1.55; O -0.21 2.00 0.07; O 1.60 0.33 -1.58; O -0.39 -1.06 -2.56; O 1.89 1.63 1.52; Si 1.12 2.78 0.62; Si 0.75 0.06 -2.98; Si -1.68 2.73 0.20; P -0.85 -1.67 2.66; O -2.76 1.78 -0.50; Si 3.23 0.21 -1.31"}}}}, "charges_with_no_value": {"0": "In r²SCAN an electron lies in the film, away from the guest, in most or all of the cells."}, "run_times": ["the guest's starting places, by geometry alone, 3 runs: 10 to 13 s each on 4 vCPUs (Intel Xeon).", "relaxations with a learned potential, and not DFT, 12 runs (111 atoms): 4 to 32 s each on one shared H100.", "relaxations at each charge, in r²SCAN at the searches' cutoff, in our DFT code, 3 runs (111 atoms): 387 to 495 s each on 8 vCPUs (AMD EPYC).", "relaxations at each charge, in r²SCAN at the searches' cutoff, in our DFT code (111 atoms): 106 s on 4 vCPUs (AMD EPYC 9755).", "single points in r²SCAN, then r²SCAN+rVV10, then PBEsol, with the search for lower states, in our DFT code, 6 runs (110 to 111 atoms): 50 to 90 s each on 8 vCPUs (AMD EPYC, Intel Xeon).", "single points in HSE06, then DD-PBE0, with the search for lower states, in our DFT code, 6 runs (110 to 111 atoms): 14 to 20 s each on one H200.", "relaxations of the film with the guest taken out, in r²SCAN at the searches' cutoff, in our DFT code, 3 runs (110 atoms): 65 to 70 s each on 4 vCPUs (AMD EPYC).", "the free atom in r²SCAN, in our DFT code (1 atoms): 29 s on 8 vCPUs (AMD EPYC).", "the free atom in r²SCAN+rVV10, in our DFT code (1 atoms): 35 s on 8 vCPUs (AMD EPYC).", "the free atom in PBEsol, in our DFT code (1 atoms): 17 s on 8 vCPUs (AMD EPYC).", "the free atom in HSE06, in our DFT code (1 atoms): 22 s on 8 vCPUs (AMD EPYC).", "the free atom in DD-PBE0, in our DFT code (1 atoms): 38 s on 8 vCPUs (Intel Xeon).", "the guest's own crystal, relaxed in r²SCAN, in our DFT code (1 atoms): 8 s on 8 vCPUs (AMD EPYC).", "the guest's own crystal, relaxed in r²SCAN+rVV10, in our DFT code (1 atoms): 10 s on 8 vCPUs (AMD EPYC).", "the guest's own crystal, relaxed in PBEsol, in our DFT code (1 atoms): 7 s on 8 vCPUs (AMD EPYC)."]}